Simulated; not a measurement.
{"formula": "HfFe4Ga", "space_group": "F-43m", "property": "magnetic ground state among collinear orders", "method": {"name": "r²SCAN", "program": "dft", "known_error": "On metals of V to Ni other than oxides and halides in our tests, it told rightly whether a magnet has a net moment or is an antiferromagnet in 82 of 96, made strong magnets' net moments 14% too large on average, and gave moments to 13 of 22 that have no magnetic order. Its competing phases and elements may have used any of our builds. Put on one zero, their energies agreed within 0.13 meV per atom in nine of ten, but about one magnetic run in fifty ended in another state."}, "notes": ["The moments are spins alone, and a site's is that within a sphere whose radius is about 0.4 of its atom's shortest bond.", "The values with spin–orbit coupling rest on a further run, with no atom moved and the spins started along c. All the others leave it out.", "Moments that are too large can reverse the polarisation's sign, as they do in iron.", "r²SCAN puts the magnetic metals Cr, Fe and Co too low in energy beside many of their compounds, so one that has been made can seem unstable, most of all where that element is among its competing phases.", "In our tests r²SCAN made most magnetic metals' net moments too large, a few by over half. A weak moment can be several times too large, and even a large one may not be real."], "caution": "Some of these results are doubtful; see the notes after them.", "values": {"magnetic_order": "ferrimagnetic", "kind_of_order_is_decided_in_this_method": true, "net_moment_μB_per_formula_unit": 7.91, "magnetisation_T": 1.14, "site_moments_μB": {"Hf": -0.53, "Fe": 2.34, "Ga": -0.12}, "spin_polarisation_at_fermi_level_percent": -39, "with_spin_orbit": {"sizes_of_spin_moments_μB": {"Hf": 0.53, "Fe": 2.35}, "net_spin_moment_μB_per_formula_unit": 7.94}, "without_it_on_the_same_k_points": {"sizes_of_spin_moments_μB": {"Hf": 0.53, "Fe": 2.35}, "net_spin_moment_μB_per_formula_unit": 7.94}, "list_of_orders": [{"order": "parallel spins on Fe with Hf opposed", "energy_meV_per_magnetic_atom": 0}, {"order": "spins opposed in 1/4 of the Fe–Fe pairs at 2.43 Å and half at 4.21 Å", "energy_meV_per_magnetic_atom": 71}, {"order": "spins opposed in 1/3 of the Fe–Fe pairs at 2.43 Å and 2/3 at 4.21 Å", "energy_meV_per_magnetic_atom": 102}, {"order": "spins opposed in 2/3 of the Fe–Fe pairs at 2.43 Å and 1/3 at 4.21 Å", "energy_meV_per_magnetic_atom": 340}]}, "structure": {"cell": {"a": 6.869}, "sites": [["Hf", "4a", 0, 0, 0], ["Fe", "16e", 0.6253, 0.6253, 0.6253], ["Ga", "4c", 0.25, 0.25, 0.25]], "relaxed_in": "r²SCAN", "starting_structure": "a calculated one from the Alexandria database"}, "ground_state": {"method": "r²SCAN", "program": "dft", "energy_above_hull_meV_per_atom": 88}, "notes_on_the_results": {"notes": ["By their coarse meshes of k-points, the list's energies can be several meV off.", "The polarisation is averaged over about 0.1 eV, and is negative since it favours the minority spin.", "This is the lowest state found from 14 collinear starts. The list's distances and energies, per Fe, are from rougher runs with fewer k-points, on the structure relaxed from parallel spins. With the two compared states relaxed and with the full k-points, the best other state whose large spins aren't parallel lies 64 meV per Fe higher. The list leaves out further states, from +116 up."]}}